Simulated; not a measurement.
{"formula": "BSb", "space_group": "F-43m", "property": "the band gap as a Kohn–Sham gap plus an explicit derivative discontinuity", "method": {"name": "the GLLB-SC potential, starting from the crystal as relaxed in r²SCAN", "program": "GPAW 26.7.0", "run_in": "GLLB-SC", "in_general": "Kuisma and colleagues' potential (2010) models exact exchange, and jumps when an electron is added. It runs self-consistently on the ground state's structure, in any antiferromagnetic order, without spin–orbit coupling. Against measured gaps (Tran and Blaha's list, 2017), at measured cells, ours err by 0.35 eV without bias for 29 common s–p semiconductors. They average 0.8 eV too high for 19 wide-gap insulators, and 0.9 too low for four copper(I) compounds. GPAW gives the levels and the discontinuity, and our own scripts find the band edges. Any check in JDFTx uses pseudopotentials from an atomic solver of our own, since it can't read GPAW's files."}, "structure": {"cell": {"a": 5.248}, "sites": [["B", "4a", 0, 0, 0], ["Sb", "4c", 0.25, 0.25, 0.25]], "relaxed_in": "r²SCAN", "starting_structure": "a calculated one from the Materials Project"}, "values": {"band_gap_in_GLLB-SC_in_eV": 1.12, "excess_of_the_least_direct_gap_over_the_band_gap_in_GLLB-SC_in_eV": 1.73}, "notes_on_the_results": {"notes": ["Band gap in GLLB-SC, by GPAW, on the structure that r²SCAN gave: 1.12 eV, indirect, from Γ to X. The least direct gap is 2.85 eV, at Γ.", "The Kohn–Sham levels lie 0.79 eV apart, and the derivative discontinuity raises the empty ones by 0.33 eV.", "Band gap in r²SCAN itself, by our DFT code in the ground state: 0.86 eV, indirect, from Γ to X."]}, "run_times": {"this_calculation": ["GPAW, GLLB-SC ground state and band-edge search (2 atoms, 8×8×8 k-mesh): 37 s on 16 vCPUs (AMD EPYC)."]}}